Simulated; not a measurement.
{"formula": "HfNi15Sb4", "space_group": "P4/mmm", "property": "relaxed structure and formation energy", "method": {"name": "r²SCAN", "program": "dft", "known_error": "On magnetic metals in our tests, it missed measured formation enthalpies by 0.08 eV per atom and volumes by 2% on average. Its competing phases and elements may have used any of our builds. Put on one zero, their energies agreed within 0.13 meV per atom in nine of ten, but about one magnetic run in fifty ended in another state."}, "notes": ["A learned potential took the relaxation's first steps, and DFT finished it. No distortion of lower symmetry was looked for, except any that an order of spins or orbitals brings, so the crystal may be unstable against one.", "The values with spin–orbit coupling rest on a further run, with no atom moved and the spins started along c. All the others leave it out.", "The hull is built from a list of measured and predicted phases of these elements, in the same method. Most of those were relaxed by a learned potential and then loosely by DFT, which in a few left the potential's cell as it was.", "In our tests the cohesive energies of 22 transition metals missed by 0.4 eV per atom on average, and a compound carries its elements' errors in proportion.", "The states at the Fermi level are averaged over about 0.1 eV.", "A label such as Ni1 counts that element's sites, in the structure's order.", "The formation energy is relative to hcp Hf, ferromagnetic fcc Ni and rhombohedral Sb.", "Our list of phases has no other structure of this formula, so none was compared."], "caution": "Some of these results are doubtful; see the notes after them.", "values": {"formation_energy_eV_per_atom": -0.167, "energy_above_hull_meV_per_atom": 35, "cohesive_energy_eV_per_atom": 4.48, "band_gap_eV": 0.0, "states_at_fermi_level_per_eV_per_atom": 0.76, "unenhanced_sommerfeld_coefficient_mJ_per_K2_per_mol_of_atoms": 1.78, "density_g_per_cm3": 10.2, "volume_Å3_per_atom": 12.59, "magnetic_order": "ferromagnetic", "kind_of_order_is_decided_in_this_method": false, "net_moment_μB_per_formula_unit": 0.95, "formation_energy_with_spin_orbit_eV_per_atom": -0.165, "band_gap_with_spin_orbit_eV": 0.0, "dimensions_of_bonding": 3, "is_polar": false, "nearest_neighbours_Å": {"Ni–Ni": 2.6, "Hf–Ni": 2.61, "Ni–Sb": 2.61}, "neighbours": {"Hf": "12 Ni at 2.61 Å [cuboctahedron]", "Ni1": "8 Ni at 2.61 Å and 4 Hf at 2.61 Å [cuboctahedron]", "Ni2, Ni3, Ni4 and Ni6": "4 Sb at 2.61 Å and 8 Ni at 2.60 to 2.62 Å [cuboctahedron]", "Ni5": "2 Sb at 2.61 Å, 2 Hf at 2.61 Å and 8 Ni (6 at 2.61 and 2 at 2.62 Å) [cuboctahedron]", "Sb1 and Sb2": "12 Ni at 2.61 Å [cuboctahedron]"}, "shortest_distances_of_other_pairs_Å": {"Hf–Sb": 3.68, "Sb–Sb": 3.68, "Hf–Hf": 3.7}, "lowest_mixture_of_other_formulas": [{"formula": "NiSb", "space_group": "P6_3/mmc", "share_of_atoms": 0.4, "formation_energy_eV_per_atom": -0.255, "structure_is_from": "the Materials Project"}, {"formula": "Ni", "share_of_atoms": 0.4}, {"formula": "HfNi3", "space_group": "R-3m", "share_of_atoms": 0.2, "formation_energy_eV_per_atom": -0.498, "structure_is_from": "the Materials Project"}], "energy_above_that_mixture_meV_per_atom": 35}, "structure": {"cell": {"a": 3.696, "c": 18.425}, "sites": [["Hf", "1a", 0, 0, 0], ["Ni", "1c", 0.5, 0.5, 0], ["Ni", "2e", 0, 0.5, 0.5], ["Ni", "2h", 0.5, 0.5, 0.2005], ["Ni", "2h", 0.5, 0.5, 0.3996], ["Ni", "4i", 0, 0.5, 0.1001], ["Ni", "4i", 0, 0.5, 0.2997], ["Sb", "2g", 0, 0, 0.2], ["Sb", "2g", 0, 0, 0.4]], "relaxed_in": "r²SCAN", "before_relaxation": {"source": "a calculated one from the Alexandria database", "space_group": "P4/mmm", "cell": {"a": 3.736, "c": 18.595}, "sites": [["Hf", "1a", 0, 0, 0], ["Ni", "1c", 0.5, 0.5, 0], ["Ni", "2e", 0, 0.5, 0.5], ["Ni", "2h", 0.5, 0.5, 0.2006], ["Ni", "2h", 0.5, 0.5, 0.3994], ["Ni", "4i", 0, 0.5, 0.0997], ["Ni", "4i", 0, 0.5, 0.2997], ["Sb", "2g", 0, 0, 0.1997], ["Sb", "2g", 0, 0, 0.3999]]}}, "notes_on_the_results": {"notes": ["The relaxed crystal is itself among the listed phases, one from Alexandria.", "The magnetic order is undecided, since the lowest states are too close to rank with confidence. DFT often gives a metal weak moments that the real one lacks, so this one's may not be real.", "Its states at the Fermi level have no value with spin–orbit coupling, since the ground state and the further runs with it and without it don't all have the same net moment, which may or may not be the coupling's doing."]}, "run_times": {"relaxation_and_ground_state": ["The learned potential PET-OMat, first guess at the structure, which DFT may not use (20 atoms): 11 s on 4 vCPUs (AMD EPYC).", "r²SCAN single point, 3 runs (20 atoms): from 20 s (36 k-points, spin-polarised) to 46 s (128 k-points, spin-polarised, light settings) on 4 vCPUs (Intel Xeon), summing to 87 s.", "r²SCAN single point, 13 runs: from 23 s (20 atoms, 162 k-points, spin-polarised, light settings) to 2.3 min (40 atoms, 98 k-points, spin-polarised, light settings) on 16 vCPUs (Intel Xeon), summing to 14 min.", "r²SCAN relaxation (20 atoms, 144 k-points, spin-polarised, 5 steps): 32 s on 16 vCPUs (Intel Xeon).", "r²SCAN single point with band energies (20 atoms, 900 k-points, bands at 124 k-points, spin-polarised): 2.5 min on 16 vCPUs (Intel Xeon).", "r²SCAN single point with density of states, 2 runs (20 atoms, 98 k-points, 784-point k-mesh for the density of states, spin-polarised): 59 to 65 s each on 16 vCPUs (Intel Xeon).", "r²SCAN+SOC single point with density of states (20 atoms, 98 k-points, 784-point k-mesh for the density of states): 4.2 min on 16 vCPUs (Intel Xeon).", "Together these used 6.4 vCPU-hours."]}}